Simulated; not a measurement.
{"formula": "K2Pb3(CO3)3F2", "space_group": "P6_3/mmc", "property": "electric field gradients and quadrupole couplings", "method": {"name": "r²SCAN+rVV10", "program": "dft", "known_error": "In our tests on 74 crystals, 83 quadrupole couplings of various elements lay typically 10% from the measured ones, and within 25% four times in five, though small ones can be far off."}, "notes": ["The gradients are for atoms at rest. Vzz is the tensor's principal value of largest size. A coupling is the size of eQVzz/h, for the isotope's tabulated quadrupole moment Q (Stone, IAEA, INDC(NDS)-0833, 2021). A site's number counts its element's sites in the structure's order.", "Spin–orbit coupling is left out, which can move the gradients at and beside Pb. In our tests it moved some heavy elements' by next to nothing, and Bi's in Bi₂Se₃ by over half.", "We haven't compared a gradient at Pb1 and Pb2 with measurement, so the known error doesn't cover it.", "The remaining notes are on the crystal's structure and ground state.", "The gap in r²SCAN+rVV10 is typically 20 to 30% too narrow, by our tests.", "With spin–orbit coupling a gap in r²SCAN+rVV10 is usually too narrow, so it needn't be nearer the real one than the gap without."], "caution": "The crystal's structure or ground state is in some doubt; see the notes after the results.", "structure": {"cell": {"a": 5.272, "c": 23.001}, "sites": [["K", "4f", "1/3", "2/3", 0.6533], ["Pb", "2c", "1/3", "2/3", 0.25], ["Pb", "4f", "1/3", "2/3", 0.0463], ["C", "2b", 0, 0, 0.25], ["C", "4e", 0, 0, 0.0649], ["O", "6h", 0.8589, 0.7178, 0.25], ["O", "12k", 0.1411, 0.2822, 0.5646], ["F", "4f", "1/3", "2/3", 0.1451]], "relaxed_in": "r²SCAN+rVV10", "starting_structure": "a measured one from the Crystallography Open Database"}, "values": {"sites": {"K": {"Vzz_1e21_V_per_m2": -2.42, "asymmetry": 0.0, "Vzz_axis": "along c", "isotope": "39K", "quadrupole_coupling_size_MHz": 3.53, "highest_NQR_line_MHz": 1.77}, "Pb1": {"Vzz_1e21_V_per_m2": 7.12, "asymmetry": 0.0}, "Pb2": {"Vzz_1e21_V_per_m2": -4.85, "asymmetry": 0.0}, "C1": {"Vzz_1e21_V_per_m2": 3.18, "asymmetry": 0.0}, "C2": {"Vzz_1e21_V_per_m2": 3.01, "asymmetry": 0.0}, "O1": {"Vzz_1e21_V_per_m2": 10.9, "asymmetry": 0.73, "isotope": "17O", "quadrupole_coupling_size_MHz": 6.74, "highest_NQR_line_MHz": 1.86}, "O2": {"Vzz_1e21_V_per_m2": 10.9, "asymmetry": 0.7, "isotope": "17O", "quadrupole_coupling_size_MHz": 6.73, "highest_NQR_line_MHz": 1.87}, "F": {"Vzz_1e21_V_per_m2": 7.09, "asymmetry": 0.0}}}, "ground_state": {"method": "r²SCAN+rVV10", "program": "dft", "energy_above_hull_meV_per_atom": 2, "magnetic_order": "none"}, "notes_on_the_results": {"notes": ["The remaining notes are on the crystal's structure and ground state.", "The ground state's band edges weren't searched for again with spin–orbit coupling, so its gap with that may be too wide."]}, "run_times": {"this_property": ["r²SCAN+rVV10 single point with electric field gradients (38 atoms, 98 k-points): 17 s on 16 vCPUs (AMD EPYC)."]}}